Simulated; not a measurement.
{"formula": "La3CuGeSe7", "space_group": "P6_3", "property": "relaxed structure and ground state", "method": {"name": "r²SCAN", "program": "VASP 6.6.1", "in_general": "The crystal is relaxed with density functional theory in VASP, a plane-wave PAW code, using r²SCAN, a meta-GGA functional, with spin. DFT starts from a learned potential's guess (PET-MAD or PET-OMat) where that lies near the starting structure, and from the starting structure too where the guess goes far. A few collinear magnetic orders are tried wherever a moment survives, and the relaxation keeps the starting symmetry unless such an order lowers it. All this is at 0 K, for perfectly ordered crystals, without zero-point energy, spin–orbit coupling, a Hubbard U or long-range dispersion forces. VASP gives the energies, forces and stresses, and our own optimiser moves the atoms and the cell, with the stress corrected for the finite cutoff."}, "values": {"volume_Å3_per_atom": 26.01, "density_g_per_cm3": 5.88, "formation_energy_eV_per_atom": -1.64, "cohesive_energy_eV_per_atom": 4.75, "band_gap_eV": 1.57, "least_direct_gap_eV": 1.6, "magnetic_order": "none"}, "structure": {"cell": {"a": 10.784, "c": 6.198}, "sites": [["La", "6c", 0.1293, 0.3555, 0], ["Cu", "2a", 0, 0, 0.0285], ["Ge", "2b", "1/3", "2/3", 0.4139], ["Se", "2b", "1/3", "2/3", 0.7901], ["Se", "6c", 0.0914, 0.2508, 0.5187], ["Se", "6c", 0.1024, 0.5814, 0.2626]], "relaxed_in": "r²SCAN", "starting_structure": "a measured one from the Crystallography Open Database", "before_relaxation": {"space_group": "P6_3", "cell": {"a": 10.725, "c": 6.133}, "sites": [["La", "6c", 0.1296, 0.3563, 0], ["Cu", "2a", 0, 0, 0.0308], ["Ge", "2b", "1/3", "2/3", 0.4151], ["Se", "2b", "1/3", "2/3", 0.794], ["Se", "6c", 0.0925, 0.2543, 0.5158], ["Se", "6c", 0.1014, 0.5807, 0.2646]]}}, "measured": ["Measured at an unlisted temperature: a = 10.725 Å and c = 6.133 Å (Journal of Alloys and Compounds 335, 5, 2002; COD 1531982). The relaxed volume is 2.2% larger. In the measured cell, the relaxed fractional coordinates put every atom within 0.04 Å of its measured place."], "notes_on_the_results": {"notes": ["Relaxed La₃CuGeSe₇: space group P6_3, 24 atoms in the primitive cell, 26.01 Å³ per atom, 5.88 g/cm³", "Neighbours: La has 8 Se at 2.99 to 3.36 Å and 1 Cu at 3.37 Å. Cu has 3 Se at 2.37 Å, 2 Cu at 3.10 Å and 3 La at 3.37 Å [CuSe₃ trigonal plane]. Ge has 4 Se (1 at 2.33 and 3 at 2.37 Å) [GeSe₄ tetrahedron, angles 105 to 113°]. Se1 has 1 Ge at 2.33 Å and 3 La at 3.23 Å. Se2 has 1 Cu at 2.37 Å and 4 La (2 at 2.99, 1 at 3.14 and 1 at 3.36 Å). Se3 has 1 Ge at 2.37 Å and 3 La (1 at 3.06, 1 at 3.16 and 1 at 3.25 Å). The shortest La–Ge distance is 3.91 Å.", "Formation energy: −1.640 eV per atom, from double hcp La (space group P6_3/mmc), fcc Cu (space group Fm-3m), Ge (space group Fd-3m) and trigonal Se (space group P3_121).", "Magnetism: no moments survive from a start with parallel spins.", "Band gap (r²SCAN): 1.57 eV, indirect, from a point near k = (0, 0, 0.14) to a point near k = (0, 0, 0.35). At their nearest, the two edges' k-points lie 0.21 Å⁻¹ apart. The least direct gap is 1.60 eV, at a point near k = (0, 0, 0.33). Here k is in the reciprocal axes of the conventional cell."]}, "run_times": {"this_calculation": ["The learned potential PET-MAD, first guess at the structure, which DFT may not use (24 atoms): 16 s on 4 vCPUs (Intel Xeon).", "VASP, r²SCAN single point (24 atoms, 12 k-points, spin-polarised, light settings): 1.9 h on 4 vCPUs (AMD EPYC).", "VASP, r²SCAN single point (24 atoms, 45 k-points): 10 min on 16 vCPUs (AMD EPYC).", "The learned potential PET-OMat, finite-difference Hessian to precondition DFT's relaxation (24 atoms): 12 s on 4 vCPUs (AMD EPYC).", "VASP, r²SCAN relaxation (24 atoms, 12 k-points, 4 steps): 21 min on 16 vCPUs (AMD EPYC).", "VASP, r²SCAN single point with band energies (24 atoms, 36 k-points, bands at 56 k-points): 43 min on 16 vCPUs (Intel Xeon).", "Together these used 27 vCPU-hours."]}}